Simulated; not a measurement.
{"formula": "BiIrBr6", "space_group": "C2", "property": "relaxed structure and formation energy", "method": {"name": "r²SCAN+rVV10", "program": "dft", "known_error": "On layered crystals in our tests, it missed measured formation enthalpies by 0.08 eV per atom and volumes by 1.9% on average. Its competing phases and elements may have used any of our builds. Put on one zero, their energies agreed within 0.13 meV per atom in nine of ten, but about one magnetic run in fifty ended in another state."}, "notes": ["A learned potential took the relaxation's first steps, and DFT finished it. No distortion of lower symmetry was looked for, except any that an order of spins or orbitals brings, so the crystal may be unstable against one.", "The values with spin–orbit coupling rest on a further run, with no atom moved. All the others leave it out. In our tests on four compounds of Pb, formation energies lay 0.12 eV per atom below measured enthalpies on average without the coupling, and 0.03 below with it.", "The hull is built from a list of measured and predicted phases of these elements, in the same method. Most of those were relaxed by a learned potential and then loosely by DFT, which in a few left the potential's cell as it was.", "In our tests the cohesive energies of 22 transition metals missed by 0.4 eV per atom on average, and a compound carries its elements' errors in proportion.", "Without spin–orbit coupling, which lowers free atoms of Tl, Pb, Bi and Po, the cohesive energy is too high.", "A label such as Br1 counts that element's sites, in the structure's order.", "Through its 6 Br, Bi shares edges with 3 Ir. Through its 6 Br, Ir shares edges with 3 Bi.", "Our list of phases has no other structure of this formula, so none was compared.", "Without spin–orbit coupling, the gap in r²SCAN+rVV10 of a compound of Pb, Bi or Po can be far wider than the real one, as it is in PbTe and Bi₂Te₃.", "With spin–orbit coupling a gap in r²SCAN+rVV10 is usually too narrow, so it needn't be nearer the real one than the gap without."], "values": {"formation_energy_eV_per_atom": -0.566, "energy_above_hull_meV_per_atom": 34, "cohesive_energy_eV_per_atom": 2.95, "band_gap_eV": 1.7, "gap_is_direct": false, "least_direct_gap_eV": 1.85, "density_g_per_cm3": 5.9, "volume_Å3_per_atom": 30.97, "magnetic_order": "none", "formation_energy_with_spin_orbit_eV_per_atom": -0.524, "band_gap_with_spin_orbit_eV": 1.4, "least_direct_gap_with_spin_orbit_eV": 1.49, "dimensions_of_bonding": 2, "is_polar": true, "nearest_neighbours_Å": {"Ir–Br": 2.5, "Bi–Br": 2.85}, "neighbours": {"Bi": "6 Br (2 at 2.85 and 4 at 2.88 Å) [BiBr₆ octahedron, angles 79 to 96°]", "Ir": "6 Br (2 at 2.50 and 4 at 2.51 Å) [IrBr₆ octahedron, angles 88 to 94°]", "Br1": "1 Ir at 2.50 Å and 1 Bi at 2.85 Å (Ir–Br–Bi 95°)", "Br2": "1 Ir at 2.51 Å and 1 Bi at 2.88 Å (Ir–Br–Bi 93°)", "Br3": "1 Ir at 2.51 Å and 1 Bi at 2.88 Å (Ir–Br–Bi 94°)"}, "shortest_distances_of_other_pairs_Å": {"Bi–Ir": 3.93}, "lowest_mixture_of_other_formulas": [{"formula": "BiBr3", "space_group": "C2/m", "share_of_atoms": 0.5, "formation_energy_eV_per_atom": -0.814, "structure_is_from": "the Materials Project"}, {"formula": "IrBr3", "space_group": "Fddd", "share_of_atoms": 0.5, "formation_energy_eV_per_atom": -0.388, "structure_is_by_analogy": true}], "energy_above_that_mixture_meV_per_atom": 34}, "structure": {"cell": {"a": 6.816, "b": 11.82, "c": 6.546, "beta": 109.99}, "sites": [["Bi", "2a", 0, 0, 0], ["Ir", "2a", 0, 0.3323, 0], ["Br", "4c", 0.2204, 0.3286, 0.7634], ["Br", "4c", 0.2301, 0.1874, 0.2487], ["Br", "4c", 0.2221, 0.4811, 0.2448]], "relaxed_in": "r²SCAN+rVV10", "before_relaxation": {"source": "a calculated one from the Open Quantum Materials Database", "space_group": "C2", "cell": {"a": 7.028, "b": 12.159, "c": 6.931, "beta": 110.41}, "sites": [["Bi", "2a", 0, 0, 0], ["Ir", "2a", 0, 0.3332, 0], ["Br", "4c", 0.2135, 0.3343, 0.7741], ["Br", "4c", 0.2201, 0.188, 0.2316], ["Br", "4c", 0.2264, 0.477, 0.2307]]}}, "notes_on_the_results": {"notes": ["The strongest bonds, judged by their lengths, form layers, and the shortest contact between those is Br–Br at 3.72 Å.", "The formation energy is relative to rhombohedral Bi, fcc Ir and solid Br₂.", "No moments survive from a start with parallel spins.", "The band gap is indirect, from the zone-boundary point k = (0, 0, 0.5) to the zone-boundary point k = (0, 1, 0.5). The least direct gap lies at a point near k = (0, 0.67, 0.5). Here k is in the reciprocal axes of the conventional cell."]}, "run_times": {"relaxation_and_ground_state": ["The learned potential PET-MAD, first guess at the structure, which DFT may not use (8 atoms): 9 s on 4 vCPUs (AMD EPYC).", "r²SCAN+rVV10 single point, 2 runs (8 atoms): 11 s (3×3×3 k-mesh) and 18 s (36 k-points, spin-polarised) on 4 vCPUs (Intel Xeon).", "r²SCAN+rVV10 relaxation (8 atoms, 36 k-points, 7 steps): 40 s on 4 vCPUs (Intel Xeon).", "r²SCAN+rVV10 relaxation (8 atoms, 180 k-points, 2 steps): 9 s on 16 vCPUs (Intel Xeon).", "r²SCAN+rVV10 single point with band energies (8 atoms, 36 k-points, bands at 99 k-points): 14 s on 16 vCPUs (Intel Xeon).", "r²SCAN+rVV10 single point with band energies (8 atoms, 36 k-points, bands at 56 k-points): 24 s on 4 vCPUs (Intel Xeon).", "r²SCAN+rVV10+SOC single point with band energies, 2 runs (8 atoms, 3×3×3 k-mesh): 10 s (bands at 13 k-points) and 10 s (with a search for the band edges over many further k-points) on 16 vCPUs (Intel Xeon).", "Together these used 18 vCPU-minutes."]}}